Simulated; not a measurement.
{"formula": "MnHfO3", "space_group": "R-3", "property": "electronic permittivity and Born charges", "method": {"name": "HSE06 perturbation theory, with the ions held, on the structure from r²SCAN+U (U = 1.7 eV on Mn), in its magnetic order", "program": "dft", "known_error": "In our tests of HSE06 on 15 magnetic insulators, beside four in which it gave no value or didn't finish, the electronic permittivity was typically 6% from the measured one, and no crystal's mean error was much over 10%, except in two compounds of Eu, whose values were 20 and 51% too high."}, "notes": ["The indices and the reflectance, at normal incidence, hold well below the gap and above the vibrations, and the polarisability is by Clausius and Mossotti's relation. A single permittivity is a mean over directions, and the single index and the reflectance follow from the mean electronic permittivity. The principal indices are listed lowest first, and the birefringence is their spread.", "Tensors have x along a and y in the plane of a and b, and a Born tensor is that of the atom at its site's listed position, with a row for each direction of the field.", "The structure's stability wasn't tested in HSE06.", "The values leave out spin–orbit coupling.", "The remaining notes are on the crystal's structure and ground state.", "In our tests on oxides of divalent Mn or Ni, the gap in r²SCAN with a U was mostly too narrow, by up to 1.8 eV.", "r²SCAN+U can choose the wrong magnetic order, or give one to a crystal that really has none."], "values": {"electronic_permittivity": 4.05, "refractive_index": 2.01, "principal_refractive_indices": [1.953, 2.041, 2.041], "birefringence": 0.088, "reflectance_below_the_gap": 0.113, "electronic_polarisability_Å3_per_formula_unit": 7.34, "electronic_permittivity_tensor": [[4.16, 0, 0], [0, 4.16, 0], [0, 0, 3.81]], "born_charges_e": [{"site": "Mn", "mean": 2.53, "tensor": [[2.49, 0.06, 0], [-0.06, 2.49, 0], [0, 0, 2.62]]}, {"site": "Hf", "mean": 4.82, "tensor": [[5.24, -0.04, 0], [0.04, 5.24, 0], [0, 0, 3.98]]}, {"site": "O", "mean": -2.45, "tensor": [[-2.04, -0.11, -0.6], [-0.1, -3.12, -0.16], [-0.58, -0.28, -2.2]]}]}, "structure": {"cell": {"a": 5.407, "c": 14.462}, "sites": [["Mn", "6c", 0, 0, 0.1393], ["Hf", "6c", 0, 0, 0.3527], ["O", "18f", 0.0168, 0.308, 0.2539]], "relaxed_in": "r²SCAN+U (U = 1.7 eV on Mn)", "starting_structure": "a calculated one from the Open Quantum Materials Database"}, "ground_state": {"method": "r²SCAN+U", "program": "dft", "energy_above_hull_meV_per_atom": 31, "magnetic_order": "antiferromagnetic"}, "run_times": {"this_property": ["HSE06 single point (10 atoms, 25 k-points, spin-polarised): 10 s on 16 vCPUs (AMD EPYC).", "HSE06 DFPT permittivity and Born charges with their ground state (10 atoms, 25 k-points, further k-points of its own for the field's response, spin-polarised): 2.8 min on 16 vCPUs (AMD EPYC).", "Together these used 47 vCPU-minutes."]}}